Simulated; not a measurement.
{"formula": "Ta3Mo2Rh", "space_group": "Cmmm", "property": "electric field gradients and quadrupole couplings", "method": {"name": "r²SCAN", "program": "dft", "known_error": "In our tests on 74 crystals, 83 quadrupole couplings of various elements lay typically 10% from the measured ones, and within 25% four times in five, though small ones can be far off."}, "notes": ["The gradients are for atoms at rest. Vzz is the tensor's principal value of largest size. A coupling is the size of eQVzz/h, for the isotope's tabulated quadrupole moment Q (Stone, IAEA, INDC(NDS)-0833, 2021). A site's number counts its element's sites in the structure's order.", "Spin–orbit coupling is left out, which can move the gradients at and beside Ta. In our tests it moved some heavy elements' by next to nothing, and Bi's in Bi₂Se₃ by over half."], "caution": "Some of these results are doubtful; see the notes after them.", "structure": {"cell": {"a": 4.514, "b": 13.487, "c": 3.223}, "sites": [["Ta", "2a", 0, 0, 0], ["Ta", "4i", 0, 0.3309, 0], ["Mo", "4j", 0, 0.1637, 0.5], ["Rh", "2c", 0.5, 0, 0.5]], "relaxed_in": "r²SCAN", "starting_structure": "a guess, made by putting other elements into another crystal's structure, and relaxing or resizing it with learned potentials"}, "values": {"sites": {"Ta1": {"Vzz_1e21_V_per_m2": 8.43, "asymmetry": 0.36, "isotope": "181Ta", "quadrupole_coupling_size_MHz": 646, "highest_NQR_line_MHz": 137}, "Ta2": {"Vzz_1e21_V_per_m2": -4.59, "asymmetry": 0.32, "isotope": "181Ta", "quadrupole_coupling_size_MHz": 352, "highest_NQR_line_MHz": 74.6}, "Mo": {"Vzz_1e21_V_per_m2": -5.13, "asymmetry": 0.09, "Vzz_axis": "along c", "isotope": "95Mo", "quadrupole_coupling_size_MHz": 2.73, "highest_NQR_line_MHz": 0.817}, "Rh": {"Vzz_1e21_V_per_m2": 8.61, "asymmetry": 0.1}}}, "ground_state": {"method": "r²SCAN", "program": "dft", "energy_above_hull_meV_per_atom": 0, "magnetic_order": "none"}, "notes_on_the_results": {"notes": ["By Löwdin's projections, Mo's d orbitals hold 5.49 electrons, and dxy + dx²−y² − (dxz + dyz)/2 − dz² is −0.01, with z along the axis of Vzz. These counts move charge from anions to cations, so they compare only between sites with like neighbours, and to about 0.03 electron. A positive imbalance makes Vzz more positive, but uneven p orbitals, which aren't counted, often outweigh it.", "At Ta1, Ta2 and Rh, a coarser mesh of k-points may change the gradient by up to a quarter, or by 0.04 × 10²¹ V/m² where it is small."]}, "run_times": {"this_property": ["r²SCAN single point with electric field gradients (6 atoms, 3,888 k-points): 16 s on 16 vCPUs (AMD EPYC).", "r²SCAN single point with electric field gradients (6 atoms, 1,920 k-points): 27 s on 4 vCPUs (AMD EPYC).", "r²SCAN single point (6 atoms, 936 k-points): 19 s on 4 vCPUs (AMD EPYC).", "Together these used 7.3 vCPU-minutes."]}}